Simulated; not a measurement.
{"formula": "NpIBrF", "space_group": "R3m", "property": "Bader charges", "method": {"name": "r²SCAN+rVV10, with Bader's analysis of the density", "program": "our DFT code", "known_error": "In our tests on over 100 crystals, our DFT code's and VASP's mean charges of an element differed by 0.01 e in the median, and by about 0.3 e at most, in perchlorates, where our DFT code's match a calculation with all the electrons."}, "notes": ["A Bader charge is not an oxidation state: in a salt it's usually smaller, and in an alloy it also counts how the atoms share the space.", "Our own script averages the atoms' charges, and gives any maximum of the density on a bond between two like atoms of a non-metal or metalloid to those atoms.", "The values leave out spin–orbit coupling.", "The remaining notes are on the crystal's structure and ground state.", "A partly filled 5f shell has several states in r²SCAN, and a calculation can end in one that is up to 0.1 eV per atom above the lowest, with another gap and another ranking of the magnetic orders.", "The ground state's moments on neptunium are the spins alone, without the orbital moments that spin–orbit coupling brings. The real moments on neptunium, and their order, may be quite different, or they may vanish.", "r²SCAN puts the filled 5f levels of neptunium too high and the empty ones too low, so the real gap may be much wider than r²SCAN's, as it was by 1.5 to 2 eV in our tests of three dioxides.", "With spin–orbit coupling a gap in r²SCAN+rVV10 is usually too narrow, so it needn't be nearer the real one than the gap without.", "r²SCAN+rVV10 can choose the wrong magnetic order, or give one to a crystal that really has none."], "caution": "The crystal's structure or ground state is in some doubt; see the notes after the results.", "values": {"mean_charges_e": {"Np": 2.07, "I": -0.59, "Br": -0.66, "F": -0.82}, "mean_basin_volumes_Å3": {"Np": 19.9, "I": 43.9, "Br": 36.4, "F": 11.5}}, "structure": {"cell": {"a": 4.187, "c": 22.161}, "sites": [["Np", "3a", 0, 0, 0], ["I", "3a", 0, 0, 0.4335], ["Br", "3a", 0, 0, 0.2473], ["F", "3a", 0, 0, 0.6672]], "relaxed_in": "r²SCAN+rVV10", "starting_structure": "a calculated one from the Alexandria database"}, "ground_state": {"method": "r²SCAN+rVV10", "program": "our DFT code", "energy_above_hull_meV_per_atom": 0, "magnetic_order": "ferromagnetic", "kind_of_order_is_decided_in_this_method": false}, "notes_on_the_results": {"notes": ["The remaining notes are on the crystal's structure and ground state.", "The magnetic order is undecided, since the lowest states are too close to rank with confidence."]}, "run_times": {"this_property": ["Our DFT code, r²SCAN+rVV10 single point with Bader charges (4 atoms, 392 k-points, spin-polarised): 1.8 min on 4 vCPUs (Intel Xeon)."]}}